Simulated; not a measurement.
{"formula": "Mg2MnF6", "space_group": "P4_2/mnm", "property": "refractive index and optical absorption", "method": {"name": "r²SCAN+U by independent particles, moved to HSE06's gap, without excitons, local fields, phonons or spin–orbit coupling", "program": "dft", "known_error": "We have no test on magnets, and in our tests on 54 other crystals with direct gaps over 1.2 eV, it missed the refractive index measured below the gap by 3% on average."}, "notes": ["In a magnet one shift for all transitions is crude, and those within an ion's own shell, which colour many such crystals, are missing.", "The onsets share the error of HSE06's gap. We have no test on such salts of divalent manganese, and in our tests on ten ionic halides without moments, to which it gave 4 to 6 eV, HSE06 was 1.1 to 2.6 eV narrower than the measured band gap.", "The remaining notes are on the crystal's structure and ground state.", "In our tests on five chlorides and bromides, the gap in r²SCAN with a U was up to 1.5 eV too narrow. We have tested no fluoride, whose gap may be several eV too narrow.", "r²SCAN+U can choose the wrong magnetic order, or give one to a crystal that really has none."], "caution": "The crystal's structure or ground state is in some doubt; see the notes after the results.", "structure": {"cell": {"a": 4.717, "c": 9.39}, "sites": [["Mg", "4e", 0, 0, 0.3328], ["Mn", "2a", 0, 0, 0], ["F", "4f", 0.3135, 0.3135, 0], ["F", "8j", 0.2979, 0.2979, 0.3244]], "relaxed_in": "r²SCAN+U (U = 1.7 eV on Mn)", "starting_structure": "a guess, made by putting other elements into a known structure and scaling its cell"}, "values": {"refractive_index_at_long_wavelengths": 1.42, "electronic_permittivity": 2.01, "refractive_index_at_589_nm": 1.42, "refractive_index_at_589_nm_by_polarisation": {"across c": 1.42, "along c": 1.44}, "birefringence_at_long_wavelengths": 0.018, "birefringence_at_589_nm": 0.018, "abbe_number": 100, "onset_of_direct_absorption_at_1_per_μm_eV": 7.13, "onset_above_band_gap_eV": 1.65, "onset_of_direct_absorption_at_10_per_μm_eV": 9.39, "direct_absorption_at_589_nm_per_μm": 0, "efficiency_of_an_ideal_solar_cell_0.5_μm_thick_by_direct_absorption_percent": 0.0}, "ground_state": {"method": "r²SCAN+U", "program": "dft", "energy_above_hull_meV_per_atom": 7, "magnetic_order": "ferromagnetic", "kind_of_order_is_decided_in_this_method": false}, "notes_on_the_results": {"notes": ["Every transition is moved up by 1.18 eV, which makes the least direct gap 5.78 eV, as in HSE06. The band gap in HSE06 is 5.48 eV, and without phonons nothing is absorbed between the two.", "The transition across r²SCAN+U's least direct gap, at Γ, is forbidden or nearly so: its Kane energy 2|p|²/m is under 0.01 eV. The first transition at that point whose mean Kane energy is 1 eV or more lies 2.94 eV higher.", "Direct absorption that is under 1 per μm, but can still matter in a thick piece, begins at the least direct gap of 5.78 eV.", "Some polarisation reaches 1 per μm at 6.94 eV, and at 7.28 eV all of them do, a spread of 0.33 eV. By axis, it is first reached at 7.28 eV across c and 6.94 eV along c.", "Up to 13 eV, the mean ε₂, smoothed by 0.1 eV, has peaks of 1.4 at 11.2 eV and 1.6 at 11.9 eV.", "The remaining notes are on the crystal's structure and ground state.", "The magnetic order is undecided, since the lowest states are too close to rank with confidence.", "The gap depends on the order: in r²SCAN+U and on the same k-points, another state, with opposed spins and no net moment, has a gap that is 0.37 eV wider."]}, "run_times": {"this_property": ["HSE06 single point (18 atoms, 32 k-points, spin-polarised): 23 s on 16 vCPUs (AMD EPYC).", "r²SCAN+U single point with independent-particle optics (18 atoms, 192 k-points, 48-point k-mesh for the optics, 141 bands, k·p interpolation between the k-points, spin-polarised): 2.3 min on 4 vCPUs (AMD EPYC).", "r²SCAN+U single point with independent-particle optics (18 atoms, 192 k-points, 1 k-point for the optics, 42 empty bands, spin-polarised): 53 s on 4 vCPUs (AMD EPYC).", "Together these used 19 vCPU-minutes."]}}